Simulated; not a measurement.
{"material": "amorphous Al₀.₅Hf₀.₅O₁.₂₇N₀.₃₂ on InSb", "family": "amorphous insulators on silicon, germanium and other cubic channels", "design": {"channel": "InSb", "host": "Al", "guest": "Hf", "share": 0.5, "nitrogen": 0.2}, "what": "one cell of amorphous Al₀.₅Hf₀.₅O₁.₂₇N₀.₃₂", "formula": "Al22Hf22N14O56", "method": "Quenched from the melt with the learned potential PET-MAD, which also gave the vibrations, and relaxed with its cell in r²SCAN (our DFT code). The gap with vibrations is from one snapshot, so its difference from the gap at rest is noisy. A gap is at Γ. It passes over one filled level for every 20 anions, and up to as many empty ones that are spread over fewer than ten atoms. The optical permittivity is from r²SCAN in VASP.", "check_against_measurements": {"summary": "This method failed its check, against internal photoemission from one group on 12 channels and photoemission from seven groups on silicon. Between channels, a change in the insulator's conduction edge over the channel's valence edge was 0.68 eV off (root mean square), where 0.5 was allowed and predicting no change gives 0.70. A change of insulator was 0.69 eV off for electrons, against 0.64, and 0.87 for holes, against 0.92. Without silica, both were about twice as far off as predicting no change. Against internal photoemission, the conduction edges of insulators other than silica lay 0.5 eV too low on silicon, on average, and 0.5 eV too high on germanium. Barriers for holes were 0.7 eV too high on average, and Al₂O₃'s and HfO₂'s on silicon 0.9 to 2.3 eV too high. Nine of the alloy channels weren't compared, SiGe among them. The channel's gap, which the barrier for electrons subtracts, is unchecked, as are the density, the permittivity and the bonds.", "properties": {}}, "caveats": ["By our own rule, a cell is partly crystallised if its cations' strongest Bragg peak is over half a perfect crystal's. Glassy ones have 0.15 to 0.4 of it, and some lie between.", "The hybrid's gaps of these glasses can miss those of real films by about 2 eV either way. Silica's is 9.9 eV against a measured 8.9 (Afanas'ev and Stesmans, 2000)."], "quench_ps": 13.8, "partly_crystallised": false, "density_g_cm3": 6.71, "optical_permittivity_zz": 3.929, "gap_ev": {"r2scan": 3.638, "hse06": 4.529, "dielectric_dependent_pbe0": 5.316, "dielectric_dependent_pbe0_with_vibrations": 4.897}, "cations": {"Al": {"anions_around": 4.455, "median_bond_angstrom": 1.834}, "Hf": {"anions_around": 6.045, "median_bond_angstrom": 2.119}}, "largest_force_left_ev_angstrom": 0.033, "structure_from_learned_potential": {"lattice_angstrom": [[11.185, 0.0, 0.0], [0.0, 11.185, 0.0], [0.0, 0.0, 11.185]], "sites_fractional": [["O", 0.7931, 0.456, 0.9191], ["O", 0.5399, 0.1914, 0.1011], ["Hf", 0.0161, 0.8453, 0.8016], ["Hf", 0.1061, 0.7317, 0.153], ["Al", 0.2285, 0.0331, 0.8349], ["O", 0.1603, 0.7276, 0.7962], ["O", 0.1828, 0.6395, 0.0063], ["Al", 0.2201, 0.2774, 0.2693], ["Al", 0.6386, 0.4247, 0.1202], ["O", 0.0903, 0.5816, 0.4327], ["Al", 0.8669, 0.6632, 0.3049], ["N", 0.2856, 0.9694, 0.4631], ["O", 0.1209, 0.9965, 0.7186], ["Al", 0.0672, 0.4831, 0.291], ["Al", 0.4226, 0.8652, 0.1325], ["Al", 0.828, 0.3696, 0.2797], ["Hf", 0.8788, 0.9352, 0.5009], ["N", 0.1837, 0.5913, 0.2389], ["Al", 0.4324, 0.5933, 0.5257], ["O", 0.8465, 0.9597, 0.3201], ["O", 0.9161, 0.2456, 0.327], ["O", 0.3637, 0.6339, 0.8465], ["Hf", 0.2924, 0.508, 0.1149], ["Hf", 0.5187, 0.6032, 0.9424], ["O", 0.1067, 0.3703, 0.173], ["N", 0.9565, 0.5531, 0.6522], ["O", 0.5907, 0.043, 0.3348], ["Al", 0.81, 0.1033, 0.8093], ["N", 0.6798, 0.9013, 0.505], ["Hf", 0.1301, 0.2934, 0.0107], ["O", 0.1201, 0.1185, 0.2601], ["N", 0.9011, 0.986, 0.8892], ["Hf", 0.4727, 0.1561, 0.2666], ["O", 0.7769, 0.0572, 0.1254], ["O", 0.5274, 0.8174, 0.2405], ["Hf", 0.6427, 0.3663, 0.845], ["Hf", 0.8133, 0.6562, 0.0059], ["N", 0.4277, 0.6188, 0.1084], ["O", 0.5638, 0.5121, 0.772], ["O", 0.3373, 0.405, 0.2602], ["N", 0.5349, 0.4113, 0.9922], ["O", 0.2639, 0.8388, 0.121], ["O", 0.7106, 0.7002, 0.3147], ["Al", 0.8619, 0.3221, 0.004], ["Hf", 0.317, 0.8604, 0.6011], ["O", 0.5483, 0.2405, 0.4238], ["O", 0.7564, 0.3662, 0.4251], ["O", 0.7394, 0.8263, 0.0438], ["N", 0.2701, 0.4034, 0.953], ["O", 0.3333, 0.9134, 0.7788], ["Hf", 0.6787, 0.8843, 0.3209], ["Hf", 0.1079, 0.4553, 0.5607], ["O", 0.5263, 0.2329, 0.8308], ["O", 0.3606, 0.1073, 0.8884], ["Hf", 0.4079, 0.2663, 0.9764], ["O", 0.996, 0.3763, 0.9248], ["O", 0.5905, 0.8758, 0.7595], ["O", 0.9315, 0.7219, 0.8941], ["O", 0.0185, 0.0412, 0.4974], ["Al", 0.0848, 0.7384, 0.4407], ["Al", 0.2792, 0.5146, 0.3685], ["O", 0.3887, 0.006, 0.2075], ["Al", 0.0321, 0.0455, 0.9765], ["O", 0.9252, 0.1948, 0.7514], ["O", 0.4659, 0.739, 0.5853], ["N", 0.7687, 0.3318, 0.1376], ["O", 0.2255, 0.2024, 0.6022], ["O", 0.7582, 0.2183, 0.9216], ["N", 0.4662, 0.8269, 0.9795], ["O", 0.6646, 0.5824, 0.1015], ["O", 0.1572, 0.3824, 0.3865], ["O", 0.1475, 0.9232, 0.9321], ["Al", 0.6612, 0.5256, 0.6489], ["Hf", 0.6222, 0.0868, 0.5263], ["Al", 0.6743, 0.1339, 0.0363], ["Hf", 0.9393, 0.0969, 0.2272], ["N", 0.4574, 0.0682, 0.6084], ["O", 0.5626, 0.4973, 0.5262], ["Al", 0.6203, 0.8503, 0.922], ["Hf", 0.2028, 0.5523, 0.8436], ["O", 0.663, 0.6935, 0.8915], ["Al", 0.8438, 0.939, 0.0379], ["O", 0.1355, 0.1458, 0.9067], ["Al", 0.6171, 0.8004, 0.6243], ["O", 0.3204, 0.1827, 0.3633], ["O", 0.7168, 0.671, 0.6225], ["O", 0.8002, 0.1232, 0.5088], ["Al", 0.6018, 0.3867, 0.417], ["Hf", 0.5443, 0.633, 0.2443], ["O", 0.9904, 0.9556, 0.1093], ["Al", 0.8798, 0.6837, 0.5964], ["O", 0.7461, 0.3963, 0.686], ["N", 0.9285, 0.6869, 0.1526], ["Hf", 0.228, 0.9784, 0.2959], ["O", 0.9711, 0.1861, 0.0627], ["O", 0.683, 0.0942, 0.709], ["O", 0.9062, 0.8359, 0.658], ["O", 0.1371, 0.4284, 0.7368], ["Hf", 0.9256, 0.4, 0.7417], ["O", 0.1848, 0.7627, 0.5568], ["O", 0.299, 0.5101, 0.5334], ["O", 0.909, 0.5023, 0.3016], ["Al", 0.8659, 0.2621, 0.4798], ["Hf", 0.2918, 0.7941, 0.9267], ["Al", 0.3275, 0.1207, 0.5175], ["O", 0.2919, 0.2278, 0.1191], ["O", 0.5861, 0.4475, 0.2725], ["O", 0.1219, 0.8297, 0.313], ["Hf", 0.0621, 0.1483, 0.6307], ["O", 0.6304, 0.0171, 0.9366], ["N", 0.9178, 0.7491, 0.4446], ["N", 0.9854, 0.318, 0.5718], ["O", 0.4128, 0.6142, 0.3705], ["Hf", 0.5084, 0.0483, 0.7837]]}, "structure_after_r2scan": {"lattice_angstrom": [[11.188, 0.153, 0.023], [0.153, 10.936, -0.215], [0.023, -0.215, 11.357]], "sites_fractional": [["O", 0.7961, 0.4548, 0.9178], ["O", 0.5471, 0.1977, 0.1075], ["Hf", 0.0101, 0.8179, 0.8015], ["Hf", 0.0907, 0.7412, 0.1497], ["Al", 0.2388, 0.0307, 0.8348], ["O", 0.1651, 0.7143, 0.7926], ["O", 0.173, 0.6397, 0.0082], ["Al", 0.2208, 0.2795, 0.2647], ["Al", 0.6389, 0.4225, 0.1227], ["O", 0.1075, 0.5823, 0.4398], ["Al", 0.8626, 0.6606, 0.3076], ["N", 0.2899, 0.98, 0.4542], ["O", 0.1778, 0.0137, 0.6917], ["Al", 0.0664, 0.4836, 0.2923], ["Al", 0.4226, 0.8465, 0.1309], ["Al", 0.8287, 0.368, 0.2824], ["Hf", 0.8754, 0.9384, 0.5049], ["N", 0.1704, 0.6015, 0.2401], ["Al", 0.4275, 0.6002, 0.5296], ["O", 0.8499, 0.9597, 0.3224], ["O", 0.9123, 0.2374, 0.3284], ["O", 0.3604, 0.6193, 0.8584], ["Hf", 0.2845, 0.5171, 0.1205], ["Hf", 0.5186, 0.6072, 0.9494], ["O", 0.1042, 0.3709, 0.172], ["N", 0.964, 0.5609, 0.6571], ["O", 0.5953, 0.0444, 0.3363], ["Al", 0.8137, 0.1013, 0.8043], ["N", 0.6765, 0.9017, 0.5046], ["Hf", 0.1338, 0.2877, 0.0131], ["O", 0.1198, 0.1167, 0.2544], ["N", 0.9015, 0.9792, 0.883], ["Hf", 0.4747, 0.1519, 0.2639], ["O", 0.7835, 0.0556, 0.1204], ["O", 0.5334, 0.8178, 0.2392], ["Hf", 0.6441, 0.3644, 0.8429], ["Hf", 0.8073, 0.645, 0.0105], ["N", 0.4204, 0.6286, 0.1187], ["O", 0.561, 0.5109, 0.7743], ["O", 0.3301, 0.4143, 0.2619], ["N", 0.541, 0.4122, 0.9929], ["O", 0.2596, 0.8439, 0.1147], ["O", 0.7061, 0.6914, 0.3234], ["Al", 0.8675, 0.3208, 0.0021], ["Hf", 0.3032, 0.8864, 0.6025], ["O", 0.5388, 0.2434, 0.431], ["O", 0.7524, 0.3668, 0.4234], ["O", 0.7377, 0.8254, 0.0399], ["N", 0.2719, 0.4002, 0.9595], ["O", 0.3472, 0.9044, 0.7899], ["Hf", 0.6825, 0.8814, 0.3225], ["Hf", 0.1177, 0.4426, 0.5602], ["O", 0.5258, 0.2337, 0.833], ["O", 0.3635, 0.1097, 0.8919], ["Hf", 0.4143, 0.2676, 0.9821], ["O", 0.0018, 0.3785, 0.9298], ["O", 0.5979, 0.8728, 0.7606], ["O", 0.9347, 0.7128, 0.9068], ["O", 0.015, 0.0419, 0.5129], ["Al", 0.0862, 0.744, 0.4363], ["Al", 0.2698, 0.5273, 0.3745], ["O", 0.3967, 0.0004, 0.202], ["Al", 0.032, 0.0404, 0.9671], ["O", 0.9298, 0.1922, 0.7516], ["O", 0.4608, 0.7477, 0.5898], ["N", 0.778, 0.3384, 0.1363], ["O", 0.2185, 0.2366, 0.577], ["O", 0.7608, 0.215, 0.9227], ["N", 0.4708, 0.8105, 0.9788], ["O", 0.6588, 0.5852, 0.1062], ["O", 0.1502, 0.3771, 0.3823], ["O", 0.1428, 0.9186, 0.9111], ["Al", 0.656, 0.5269, 0.6521], ["Hf", 0.6158, 0.0905, 0.5282], ["Al", 0.6781, 0.1331, 0.0354], ["Hf", 0.9409, 0.0892, 0.223], ["N", 0.4503, 0.0732, 0.6126], ["O", 0.5594, 0.5014, 0.5284], ["Al", 0.6213, 0.8468, 0.9198], ["Hf", 0.1991, 0.5392, 0.8509], ["O", 0.6679, 0.6843, 0.8913], ["Al", 0.8471, 0.9306, 0.0297], ["O", 0.1332, 0.1413, 0.8985], ["Al", 0.6125, 0.8013, 0.6203], ["O", 0.3213, 0.1859, 0.3539], ["O", 0.7162, 0.6693, 0.6193], ["O", 0.7924, 0.1256, 0.5104], ["Al", 0.5974, 0.3876, 0.417], ["Hf", 0.537, 0.6326, 0.2534], ["O", 0.9953, 0.9416, 0.0977], ["Al", 0.8779, 0.6824, 0.5904], ["O", 0.7485, 0.3992, 0.687], ["N", 0.9178, 0.6867, 0.1572], ["Hf", 0.2344, 0.9793, 0.2897], ["O", 0.9754, 0.1797, 0.0591], ["O", 0.6839, 0.0945, 0.7093], ["O", 0.9047, 0.8363, 0.6581], ["O", 0.1327, 0.4164, 0.7381], ["Hf", 0.9276, 0.4087, 0.7422], ["O", 0.176, 0.7833, 0.5551], ["O", 0.3025, 0.5071, 0.5346], ["O", 0.9106, 0.5008, 0.3118], ["Al", 0.8624, 0.2611, 0.4806], ["Hf", 0.2934, 0.7894, 0.9222], ["Al", 0.3279, 0.1367, 0.5102], ["O", 0.2927, 0.2252, 0.1181], ["O", 0.5826, 0.4429, 0.273], ["O", 0.1167, 0.8394, 0.3116], ["Hf", 0.0702, 0.1574, 0.6336], ["O", 0.6242, 0.0164, 0.9391], ["N", 0.9178, 0.7477, 0.4433], ["N", 0.98, 0.3201, 0.572], ["O", 0.4039, 0.6245, 0.3775], ["Hf", 0.5102, 0.0473, 0.7831]]}, "run_times": ["r²SCAN and HSE06 on the channel's crystal in our DFT code (8 atoms): 59 s on 16 vCPUs (AMD EPYC).", "melt, quench and vibrations of the glass with PET-MAD, 6 runs (114 atoms): 3,104 to 4,281 s each on 4 vCPUs (AMD EPYC).", "r²SCAN relaxation of the glass in our DFT code, 6 runs (114 atoms): 205 to 747 s each on 16 vCPUs (Intel Xeon).", "levels of the glass in our DFT code, once with HSE06 and twice with dielectric-dependent PBE0, 6 runs (114 atoms): 409 to 640 s each on 16 vCPUs (AMD EPYC).", "melt and quench of the insulator on the channel with PET-MAD, 10 runs (296 atoms): 1,260 to 3,901 s each on 16 vCPUs (AMD EPYC).", "r²SCAN relaxation of the stack in our DFT code, 10 runs (296 atoms): 622 to 1,046 s each on 16 vCPUs (AMD EPYC, Intel Xeon)."]}